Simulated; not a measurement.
{"formula": "C6H20CuMnO16", "space_group": "P-1", "property": "orbital make-up of the electronic states", "method": {"name": "r²SCAN+U+rVV10 (U = 1.7 eV on Mn), with Löwdin's projections of the states", "program": "our DFT code", "known_error": "In our tests on eleven compounds of Cr to Ni, VASP's U, which acts on other orbitals than our DFT code's, gave the d states 1 to 9 points more of the valence edge, in one made the lowest empty state another band's, and moved the d states' centre up by up to 0.4 eV and the anion's p down by up to 0.6 in the five where those were compared, while another choice of orbitals often changes a share by 10 to 60% of itself."}, "notes": ["Our DFT code projects the states on free atoms' orbitals, made orthogonal by Löwdin's method, and our own script averages over energy, so counts and shares are approximate.", "A shell's centre is the mean energy of the middle 80% of its filled states, over all its element's atoms, and its marks are the means around their 10% and 90% points. Its count includes its share of the bonds, so a formally empty shell has one too.", "What a shell has below the lowest energy that is counted, as in the 2s bands of N, O and F, is left out, so its count can be short.", "Energies are from the valence-band top, and states are counted down to −12 eV. A shell may have gaps between its marks, so its centre is a mean and needn't be a level. Weight in a distant band can pull a mark far out, and the centre too.", "The U lowers the filled states of the shell that it acts on and raises the empty ones, so these figures depend on its size.", "The shares of the highest filled and the lowest empty state are means over any states that are degenerate with them. Those within 0.3 eV can differ, since a flatter band nearby can outweigh that state.", "The rest of the states lies in shells that aren't named, such as most elements' outer s, or in no orbital, as between the atoms. Most metals' empty p shells aren't projected on, so their neighbours' counts and shares take in part of that weight.", "The remaining notes are on the crystal's structure and ground state.", "r²SCAN binds monovalent Cu in oxides too weakly against divalent Cu and the metal, by about 0.1 eV for each Cu atom in our test against measurement. So it makes Cu₂O unstable against CuO and Cu, though the real one is stable.", "r²SCAN+U+rVV10 can choose the wrong magnetic order, or give one to a crystal that really has none."], "caution": "The crystal's structure or ground state is in some doubt; see the notes after the results.", "values": {"filled_shells": {"Cu 3d": {"electrons_per_atom": 9.2, "centre_eV": -1.98, "lower_mark_eV": -4.5, "upper_mark_eV": -0.5}, "Mn 3d": {"electrons_per_atom": 5.2, "centre_eV": -1.93, "lower_mark_eV": -4.9, "upper_mark_eV": -0.2}, "H 1s": {"electrons_per_atom": 0.4, "centre_eV": -7.36, "lower_mark_eV": -9.1, "upper_mark_eV": -4.1}, "C 2p": {"electrons_per_atom": 2.2, "centre_eV": -6.25, "lower_mark_eV": -8.9, "upper_mark_eV": -2.8}, "O 2p": {"electrons_per_atom": 4.9, "centre_eV": -4.59, "lower_mark_eV": -8.6, "upper_mark_eV": -1.7}}, "shares_within_0.3_eV_of_the_valence_band_top_percent": {"Cu 3d": 35, "Mn 3d": 31, "O 2p": 29, "H 1s": 1, "the rest": 5}, "shares_within_0.3_eV_of_the_conduction_band_bottom_percent": {"Cu 3d": 66, "O 2p": 28, "C 2p": 1, "the rest": 5}, "shares_of_the_highest_filled_state_percent": {"Mn 3d": 57, "O 2p": 34, "Cu 3d": 4, "the rest": 4}, "shares_of_the_lowest_empty_state_percent": {"Cu 3d": 66, "O 2p": 27, "C 2p": 1, "the rest": 5}, "other_spins_edge_below_the_valence_band_top_eV": 0.38, "other_spins_edge_above_the_conduction_band_bottom_eV": 2.54, "top_and_bottom_have_opposite_spins": false}, "structure": {"cell": {"a": 5.217, "b": 7.431, "c": 10.147, "alpha": 106.65, "beta": 97.81, "gamma": 96.32}, "sites": [["Cu", "1a", 0, 0, 0], ["Mn", "1b", 0, 0, 0.5], ["H", "2i", 0.1511, 0.5496, 0.3006], ["H", "2i", 0.2354, 0.9739, 0.7412], ["H", "2i", 0.2637, 0.4748, 0.1418], ["H", "2i", 0.2645, 0.9621, 0.2792], ["H", "2i", 0.2841, 0.3591, 0.684], ["H", "2i", 0.2792, 0.2837, 0.8821], ["H", "2i", 0.3232, 0.7991, 0.6362], ["H", "2i", 0.3495, 0.3271, 0.5314], ["H", "2i", 0.4104, 0.8456, 0.3661], ["H", "2i", 0.4774, 0.1748, 0.9454], ["C", "2i", 0.133, 0.6295, 0.8709], ["C", "2i", 0.1429, 0.427, 0.2098], ["C", "2i", 0.2808, 0.2804, 0.2538], ["O", "2i", 0.1789, 0.8753, 0.6493], ["O", "2i", 0.2033, 0.7925, 0.9618], ["O", "2i", 0.2456, 0.1086, 0.1747], ["O", "2i", 0.2454, 0.8928, 0.3476], ["O", "2i", 0.2856, 0.5095, 0.8501], ["O", "2i", 0.302, 0.2614, 0.5978], ["O", "2i", 0.3008, 0.1586, 0.8907], ["O", "2i", 0.4386, 0.3356, 0.367]], "relaxed_in": "r²SCAN+U+rVV10 (U = 1.7 eV on Mn)", "starting_structure": "a measured one from the Crystallography Open Database"}, "ground_state": {"method": "r²SCAN+U+rVV10", "program": "our DFT code", "energy_above_hull_meV_per_atom": 48, "magnetic_order": "ferrimagnetic", "kind_of_order_is_decided_in_this_method": false}, "notes_on_the_results": {"notes": ["The remaining notes are on the crystal's structure and ground state.", "The magnetic order is undecided, since the lowest states are too close to rank with confidence.", "The crystal has moments on Cu, which has no U, and in our tests on such compounds the gap in r²SCAN+U+rVV10 was typically a third of HSE06's."]}, "run_times": {"this_property": ["Our DFT code, r²SCAN+U+rVV10 single point with density of states (44 atoms, 60 k-points, 528-point k-mesh for the density of states, spin-polarised): 9.6 min on 16 vCPUs (AMD EPYC)."]}}